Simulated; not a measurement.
{"molecule": "ZrCp2Me", "what": "The cross section and rate for the ionisation of bis(cyclopentadienyl)(methyl)zirconium by electrons, with its polarisability, in the gas", "formula": "C11H13Zr", "ligands": {"Cp": "cyclopentadienyl", "Me": "methyl"}, "about": "Each species is calculated as one molecule in vacuum, in its lowest form found. Molecules are chosen to fill series, and some have never been made.", "series": ["The ions of MCp2Me, in the gas", "The ions of ZrMeX2, in the gas", "The ions of ZrCpₙMe, in the gas", "The ions of ZrCp₃₋ₙMeₙ, in the gas", "The ions of ZrCp2Meₙ, in the gas"], "method": {"structure": "The lowest form found of the neutral, a doublet, from starts that the learned potential OrbMol-v2 proposed. It was relaxed in ωB97X-D3(BJ), in PySCF.", "cross_section": "The binary-encounter-Bethe (BEB) model of Kim and Rudd (Phys. Rev. A 50, 3954), a formula with no fitted constant, on the binding and kinetic energies of Hartree–Fock orbitals from PySCF 2.15.1. Those are in def2-TZVP. The level with the largest share (99%) of the orbital that ωB97X-D3(BJ)'s ion lacks is moved to ωB97M-V's vertical ionisation energy, as is any that lies above that, and the others keep Hartree–Fock's energies, which are often too deep. The rates depend strongly on those levels, so they're rougher than the peak. It's the total over all the ions that a collision gives, but leaves out excitation followed by autoionisation. Orbitals of like energies are listed together. Atoms beyond Ne have that basis uncontracted, and SBKJC core potentials, after Huo and Kim (Chem. Phys. Lett. 319, 576). Ionisation from those cores is left out.", "on_G₀W₀'s_levels": "The same sum, on ωB97X-D3(BJ)'s orbitals in that basis, with their binding energies from PySCF's G₀W₀ (density-fitted, by analytic continuation), and with no level moved. Each estimates a band of the photoelectron spectrum, without spin–orbit coupling, though beyond about 20 eV a real band often breaks up into satellites. Levels that DFT puts deeper than 40 eV only keep DFT's energies, and are marked so. A level's make-up is Löwdin's, in the free atoms' orbitals. Each spin has levels of its own, which only roughly stand for the ion's multiplets.", "dipole_and_polarisability": "ωB97M-V without its VV10 term, in PySCF, with all electrons in x2c-TZVPPall and diffuse functions. The polarisability is the electronic part alone, from the dipole in small static fields."}, "checks_against_measurements": ["On 1 measured peak cross section of a transition metal's compound, BEB on Hartree–Fock's levels is off by 0.30 Å² (2.0%), but that is too few to judge. BEB on G₀W₀'s levels is off by 9.7%.", "The rates, and the cross sections away from the peak, aren't checked.", "On 23 measured first photoelectron bands of transition metals' compounds (mostly closed shells), G₀W₀ is off by a mean of 0.25 eV (2.6%) and at most 0.7 eV, which passes the limit of 5% that was set beforehand. Their deeper levels aren't checked.", "On 16 measured polarisabilities (of hydrides, halides, three metallocenes and OsO4), ωB97M-V is off by a mean of 0.31 Å³ (3.6%), which passes the limit of 6% that was set beforehand, as do its trends. It had no case like this one, so this counts as unchecked."], "vertical_ionisation_energy_eV": {"ωB97M-V": 5.73, "PBE0-D3(BJ)": 5.72, "r²SCAN-D4": 5.77, "B2GP-PLYP-D3(BJ)": 5.68}, "Hartree–Fock_orbitals_[binding_eV,kinetic_eV,electrons]": [[6.9, 31.9, 1, "moved to the ionisation energy"], [8.9, 30.2, 3], [9.2, 29.3, 3], [9.5, 29.4, 2], [9.7, 29.7, 2], [13.4, 25.1, 4], [14.0, 27.7, 2], [14.5, 36.5, 8], [15.1, 29.2, 3], [15.2, 33.4, 7], [19.4, 25.9, 4], [20.3, 35.6, 8], [23.5, 32.3, 2], [26.3, 41.3, 8], [31.8, 39.3, 4], [38.8, 41.4, 1], [40.0, 39.8, 3], [40.8, 39.6, 2], [67.2, 27.5, 2], [305.6, 435.9, 22]], "BEB_cross_section_Å²": {"8 eV": 0.562, "10 eV": 1.61, "12 eV": 3.63, "15 eV": 6.59, "20 eV": 12.7, "30 eV": 21.5, "50 eV": 28.5, "70 eV": 29.8, "100 eV": 28.7, "200 eV": 22.6, "500 eV": 13.1, "1000 eV": 7.94}, "its_peak": {"eV": 71, "Å²": 29.8}, "BEB_rate_coefficient_for_Maxwellian_electrons_m³_per_s": {"kT = 2 eV": {"value": 2.2e-15, "with_the_methods'_highest_and_lowest_ionisation_energies": [2.2e-15, 2.3e-15]}, "kT = 3 eV": {"value": 1.1e-14, "with_the_methods'_highest_and_lowest_ionisation_energies": [1.1e-14, 1.1e-14]}, "kT = 5 eV": {"value": 5.4e-14, "with_the_methods'_highest_and_lowest_ionisation_energies": [5.3e-14, 5.4e-14]}, "kT = 10 eV": {"value": 2.3e-13, "with_the_methods'_highest_and_lowest_ionisation_energies": [2.3e-13, 2.3e-13]}}, "on_G₀W₀'s_levels": {"G₀W₀_levels_[binding_eV,kinetic_eV,electrons,make-up]": [[5.7, 31.8, 1, "76% Zr 4d"], [8.4, 31.3, 2, "78% C 2p"], [8.8, 31.9, 3, "87% C 2p"], [8.9, 30.4, 1, "93% C 2p"], [9.3, 31.1, 4, "79% C 2p"], [12.6, 25.7, 4, "58% C 2p, 37% H 1s"], [13.0, 35.5, 10, "80% C 2p"], [13.6, 25.7, 2, "87% C 2p"], [13.8, 34.6, 8, "70% C 2p, 26% H 1s"], [17.5, 26.4, 4, "56% C 2p, 30% H 1s"], [18.0, 36.4, 8, "49% C 2p, 25% C 2s"], [20.4, 33.1, 2, "50% C 2s, 41% H 1s"], [22.5, 42.0, 8, "55% C 2s, 29% C 2p"], [26.8, 39.8, 4, "62% C 2s, 23% C 2p"], [35.0, 40.1, 3, "95% Zr 4p"], [35.5, 39.9, 3, "95% Zr 4p"], [59.5, 27.7, 2, "95% Zr 4s", "DFT's"], [279.6, 435.4, 22, "99% C 1s", "DFT's"]], "BEB_cross_section_Å²": {"8 eV": 0.577, "10 eV": 1.99, "12 eV": 4.11, "15 eV": 8.17, "20 eV": 15.3, "30 eV": 25.3, "50 eV": 32.7, "70 eV": 33.9, "100 eV": 32.5, "200 eV": 25.2, "500 eV": 14.6, "1000 eV": 8.79}, "its_peak": {"eV": 68, "Å²": 33.9}, "BEB_rate_coefficient_for_Maxwellian_electrons_m³_per_s": {"kT = 2 eV": 2.6e-15, "kT = 3 eV": 1.3e-14, "kT = 5 eV": 6.4e-14, "kT = 10 eV": 2.7e-13}, "agreement": "Its first level, at 5.70 eV, is 1% below ωB97M-V's vertical ionisation energy. Its peak is 14% above that on Hartree–Fock's levels, and its rate at kT = 3 eV is 18% above theirs."}, "in_ωB97M-V": {"dipole_moment_D": 1.74, "mean_polarisability_Å³": 23.3}, "atoms_in_ωB97X-D3(BJ)_Å": "Zr 0.000 0.000 0.000; C 0.090 1.826 1.679; C -0.089 2.431 0.404; C 1.081 2.203 -0.371; C 1.990 1.470 0.439; C 1.385 1.241 1.694; H -0.616 1.846 2.509; H -0.972 2.981 0.079; H 1.265 2.562 -1.383; H 2.975 1.113 0.133; H 1.822 0.678 2.518; C -2.500 0.102 -0.277; C -2.158 -1.251 -0.028; C -1.376 -1.709 -1.121; C -1.235 -0.637 -2.048; C -1.936 0.478 -1.520; H -3.087 0.745 0.381; H -2.447 -1.835 0.846; H -0.959 -2.709 -1.232; H -0.718 -0.676 -3.007; H -2.016 1.460 -1.987; C 1.354 -1.795 0.365; H 2.253 -1.621 0.979; H 0.811 -2.654 0.801; H 1.704 -2.132 -0.633", "run_times": ["ωB97X-D3(BJ) relaxations of a neutral species, with its vibrations, and its single points in four functionals and with spin–orbit coupling, and its ions at that structure, its Hartree–Fock orbitals and its dipole in small fields, in PySCF (25 atoms): 5,875 s on 16 vCPUs (Intel Xeon).", "ωB97X-D3(BJ) single points of a neutral and its cation, with the neutral's Hartree–Fock orbitals and G0W0 levels, in PySCF (25 atoms): 688 s on 16 vCPUs (AMD EPYC)."]}